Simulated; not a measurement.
{"formula": "TiV5Au2", "space_group": "P-4m2", "property": "orbital make-up of the electronic states", "method": {"name": "r²SCAN, with Löwdin's projections of the states", "program": "our DFT code", "known_error": "In our tests on 61 crystals, our DFT code and VASP agreed within 0.05 eV on a centre and 1 point on a share nine times in ten, but another choice of orbitals often changes a share by 10 to 60% of itself, and typically moves a centre by 0.1 eV, or by 0.3 for an early metal's d and 0.7 for a metal's p."}, "notes": ["Our DFT code projects the states on free atoms' orbitals, made orthogonal by Löwdin's method, and our own script averages over energy, so counts and shares are approximate.", "A shell's centre is the mean energy of the middle 80% of its filled states, over all its element's atoms, and its marks are the means around their 10% and 90% points. Its count includes its share of the bonds, so a formally empty shell has one too.", "Energies are from the Fermi level, and states are counted down to −12 eV, or −17 for Ti 3d and V 3d. A shell may have gaps between its marks, so its centre is a mean and needn't be a level. Weight in a distant band can pull a mark far out, and the centre too.", "Densities of states are of both spins, and are converged to about 5%, except beside narrow peaks and in dips. Those at the Fermi level are averaged over about 0.1 eV, so beside a steep edge they take in its tail.", "The rest of the states lies in shells that aren't named, such as most elements' outer s, or in no orbital, as between the atoms. Most metals' empty p shells aren't projected on, so their neighbours' counts and shares take in part of that weight.", "These states are calculated without spin–orbit coupling, which would split Au 5d.", "The remaining notes are on the crystal's structure and ground state.", "r²SCAN can give a metal moments that are too large, or that the real one lacks, and can choose the wrong order."], "caution": "The crystal's structure or ground state is in some doubt; see the notes after the results.", "structure": {"cell": {"a": 4.909, "c": 4.938}, "sites": [["Ti", "1a", 0, 0, 0], ["V", "1d", 0, 0, 0.5], ["V", "4k", 0.2478, 0.5, 0.2573], ["Au", "2g", 0, 0.5, 0.7529]], "relaxed_in": "r²SCAN", "starting_structure": "a calculated one from the Open Quantum Materials Database"}, "values": {"filled_shells": {"Ti 3d": {"electrons_per_atom": 3.0, "centre_eV": -1.67, "lower_mark_eV": -5.2, "upper_mark_eV": -0.4}, "V 3d": {"electrons_per_atom": 4.0, "centre_eV": -1.42, "lower_mark_eV": -4.3, "upper_mark_eV": -0.4}, "Au 5d": {"electrons_per_atom": 9.4, "centre_eV": -5.86, "lower_mark_eV": -6.3, "upper_mark_eV": -4.7}}, "states_at_the_fermi_level_per_eV_per_atom": 0.91, "mean_states_per_eV_per_atom_in_ranges_from_the_fermi_level": {"−1.5 to 0 eV": 1.33, "−0.3 to 0 eV": 0.85, "0 to 0.3 eV": 0.95, "0 to 1.5 eV": 0.96}, "shares_at_the_fermi_level_percent": {"V 3d": 79, "Ti 3d": 8, "Au 5d": 4, "the rest": 9}, "states_at_the_fermi_level_per_eV_per_atom_of_its_element": {"Ti 3d": 0.55, "V 3d": 1.15, "Au 5d": 0.15}}, "ground_state": {"method": "r²SCAN", "program": "our DFT code", "energy_above_hull_meV_per_atom": 15, "magnetic_order": "antiferromagnetic"}, "notes_on_the_results": {"notes": ["Within 1.5 eV of the Fermi level the density of states, per eV and atom and averaged over about 0.1 eV, is highest (2.07) at −1.45 eV. It stays above half of that from −1.93 to −0.83 eV, which reaches beyond those 1.5 eV. Within 1.5 eV of the Fermi level it is lowest (0.76) at +0.85 eV.", "The remaining notes are on the crystal's structure and ground state.", "In its magnetic order, a distortion strains the crystal by up to 0.3%, which is averaged out in the structure that is given."]}, "run_times": {"this_property": ["Our DFT code, r²SCAN single point with density of states (8 atoms, 7×7×7 k-mesh, 2,548-point k-mesh for the density of states, spin-polarised): 2.4 min on 16 vCPUs (AMD EPYC)."]}}